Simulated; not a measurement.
{"formula": "CdSnAsP", "space_group": "R3m", "property": "orbital make-up of the electronic states", "method": {"name": "r²SCAN+rVV10, with Löwdin's projections of the states", "program": "our DFT code", "known_error": "In our tests on 61 crystals, our DFT code and VASP agreed within 0.05 eV on a centre and 1 point on a share nine times in ten, but another choice of orbitals often changes a share by 10 to 60% of itself, and typically moves a centre by 0.1 eV, or by 0.3 for an early metal's d and 0.7 for a metal's p."}, "notes": ["Our DFT code projects the states on free atoms' orbitals, made orthogonal by Löwdin's method, and our own script averages over energy, so counts and shares are approximate.", "A shell's centre is the mean energy of the middle 80% of its filled states, over all its element's atoms, and its marks are the means around their 10% and 90% points. Its count includes its share of the bonds, so a formally empty shell has one too.", "In our tests against measurement (in arXiv:1505.05245 and arXiv:2007.11150), r²SCAN put the d states of Zn and Cd 1.6 to 3.2 eV too high.", "Energies are from the Fermi level, and states are counted down to −17 eV. A shell may have gaps between its marks, so its centre is a mean and needn't be a level. Weight in a distant band can pull a mark far out, and the centre too.", "Densities of states are of both spins, and are converged to about 5%, except beside narrow peaks and in dips. Those at the Fermi level are averaged over about 0.1 eV, so beside a steep edge they take in its tail.", "The rest of the states lies in shells that aren't named, such as most elements' outer s, or in no orbital, as between the atoms. Most metals' empty p shells aren't projected on, so their neighbours' counts and shares take in part of that weight.", "These states are calculated without spin–orbit coupling, which would split Sn 5p."], "caution": "The crystal's structure or ground state is in some doubt; see the notes after the results.", "values": {"filled_shells": {"Cd 4d": {"electrons_per_atom": 10.0, "centre_eV": -8.61, "lower_mark_eV": -9.0, "upper_mark_eV": -8.0}, "Sn 5s": {"electrons_per_atom": 1.3, "centre_eV": -8.41, "lower_mark_eV": -12.4, "upper_mark_eV": -5.5}, "Sn 5p": {"electrons_per_atom": 2.2, "centre_eV": null, "lower_mark_eV": null, "upper_mark_eV": -2.2}, "As 4s": {"electrons_per_atom": 1.7, "centre_eV": -11.31, "lower_mark_eV": -12.6, "upper_mark_eV": -5.8}, "As 4p": {"electrons_per_atom": 3.7, "centre_eV": -3.32, "lower_mark_eV": -6.9, "upper_mark_eV": -1.5}, "P 3p": {"electrons_per_atom": 4.3, "centre_eV": -2.57, "lower_mark_eV": -6.3, "upper_mark_eV": -0.8}}, "states_at_the_fermi_level_per_eV_per_atom": 0.041, "mean_states_per_eV_per_atom_in_ranges_from_the_fermi_level": {"−1.5 to 0 eV": 0.32, "−0.3 to 0 eV": 0.085, "0 to 0.3 eV": 0.034, "0 to 1.5 eV": 0.21}, "shares_at_the_fermi_level_percent": {"P 3p": 59, "As 4p": 20, "Sn 5s": 6, "Sn 5p": 4, "Cd 4d": 4, "As 4s": 2, "the rest": 4}, "states_at_the_fermi_level_per_eV_per_atom_of_its_element": {"Cd 4d": 0.007, "Sn 5s": 0.009, "Sn 5p": 0.007, "As 4s": 0.004, "As 4p": 0.033, "P 3p": 0.098}}, "structure": {"cell": {"a": 4.238, "c": 20.658}, "sites": [["Cd", "3a", 0, 0, 0], ["Sn", "3a", 0, 0, 0.4784], ["As", "3a", 0, 0, 0.8662], ["P", "3a", 0, 0, 0.3597]], "relaxed_in": "r²SCAN+rVV10", "starting_structure": "a calculated one from the Alexandria database"}, "ground_state": {"method": "r²SCAN+rVV10", "program": "our DFT code", "energy_above_hull_meV_per_atom": 48, "magnetic_order": "none"}, "notes_on_the_results": {"notes": ["Part of Sn 5p lies far down, among the s bands, which pull its lower mark down to −11.5 eV, and can pull its centre too, which comes out at −4.79 eV, so neither is given as a value.", "Within 1.5 eV of the Fermi level the density of states, per eV and atom and averaged over about 0.1 eV, is highest (0.68) at the lower end of that range. Within 1.5 eV of the Fermi level it is lowest (0.026) at +0.10 eV.", "The remaining notes are on the crystal's structure and ground state.", "Another structure of this formula, one from OQMD in space group Cc, lies 46 meV per atom below the crystal.", "The ground state's bands, in r²SCAN+rVV10, touch or overlap only slightly, and that functional can close a real gap."]}, "run_times": {"this_property": ["Our DFT code, r²SCAN+rVV10 single point with density of states (4 atoms, 10×10×10 k-mesh, 18×18×18 k-mesh for the density of states): 20 s on 16 vCPUs (AMD EPYC)."]}}